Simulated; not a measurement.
{"formula": "ZnS", "space_group": "F-43m", "property": "a dopant's or impurity's charge states, levels and formation energy", "of": {"defect": "P on Zn's site"}, "series": ["Guests on Zn's site in ZnS (F-43m)", "P on Zn's site in different crystals"], "results": {"r²SCAN": {"method": {"name": "r²SCAN supercell at one k-point, searched from several starting structures in PBEsol, corrected for its size, and set against HSE06's band edges, with the energies of the states that are stable or nearly so from a larger supercell of 128 atoms", "program": "VASP 6.6.1 for the supercells and the alignment of the band edges, and our DFT code for the host's permittivities, gap in HSE06 and competing phases, with our own scripts for the search, the relaxations and the size correction", "known_error": "As it's run here, against 16 measured levels of s and p elements on a site (12 in Si or Ge), this method was 0.09 eV off on average, or 7% of the gap (34% at worst), where guessing mid-gap is 31% off. That passed our mark. It gave no value for 2 more. The tests of the method as it's run here weren't blind: the calculation, and our rules for which values count, were refined after results on those cases had been seen, though nothing was fitted to them. Formation energies were checked only for 8 interstitial 3d metals in Si, and were 0.43 eV (16%) from measured ones on average, and mostly too low.", "formation_energies": "They are VASP's, all shifted by under 0.01 eV, which is our DFT code's difference from it on single points at a charge of +1, each with its own elements. That is because VASP's PAW files here are lighter."}, "values": {"host_band_gap_in_HSE06_eV": 3.38, "stable_charges": [3, 1, 0, -1, -2], "further_charges_may_be_stable": true, "transition_levels": [{"charges": "+3/+1", "above_valence_band_eV": 0.8, "below_conduction_band_eV": 2.57}, {"charges": "+1/0", "above_valence_band_eV": 1.81, "below_conduction_band_eV": 1.56}, {"charges": "0/-1", "above_valence_band_eV": 2.61, "below_conduction_band_eV": 0.77}, {"charges": "-1/-2", "above_valence_band_eV": 3.14, "below_conduction_band_eV": 0.23}], "formation_energy_with_fermi_level_at_valence_band_top_eV": {"+3": -0.67, "+2": 0.18, "+1": 0.93, "0": 2.74, "-1": 5.35, "-2": 8.49, "-3": 11.94}, "formation_energy_with_fermi_level_in_mid_gap_eV": 2.62, "growth_for_these_energies": {"favours_the_defect": "most", "chemical_potentials_from_elements_at_0_K_eV": {"P": 0.0, "Zn": -1.58}, "in_equilibrium_with": ["solid PS (structure by analogy)"]}, "unpaired_electrons": {"+3": 0, "+1": 0, "0": 1, "-1": 0, "-2": 1}, "capture_of_a_carrier": {"charge_before": 0, "captures": "hole", "zero_phonon_line_eV": 1.81, "relaxation_energy_eV": 0.9, "mean_phonon_energy_meV": 17, "huang_rhys_factor": 53.6, "classical_barrier_to_nonradiative_capture_eV": 0.23, "emission_peak_if_radiative_eV": 0.92, "emission_width_at_300_K_eV": 0.52}}, "bader_charges": {"method": "Bader's partition of r²SCAN's density in our DFT code, on VASP's structures and spins, in units of e. They are usually much smaller than formal charges.", "by_the_cell's_charge": {"+3": {"guest": 1.4, "atom_that_it_replaces": 0.97, "nearest_neighbours": [{"element": "S", "count": 4, "mean_charge": -0.73, "in_the_perfect_crystal": -0.97}]}, "+1": {"guest": 0.77, "atom_that_it_replaces": 0.97, "nearest_neighbours": [{"element": "S", "count": 4, "mean_charge": -0.8, "in_the_perfect_crystal": -0.97}]}, "0": {"guest": 0.5, "atom_that_it_replaces": 0.97, "nearest_neighbours": [{"element": "S", "count": 3, "mean_charge": -0.84, "in_the_perfect_crystal": -0.97}]}, "−1": {"guest": 0.2, "atom_that_it_replaces": 0.97, "nearest_neighbours": [{"element": "Zn", "count": 1, "mean_charge": 0.91, "in_the_perfect_crystal": 0.97}, {"element": "S", "count": 3, "mean_charge": -0.88, "in_the_perfect_crystal": -0.97}]}, "−2": {"guest": -0.14, "atom_that_it_replaces": 0.97, "nearest_neighbours": [{"element": "Zn", "count": 2, "mean_charge": 0.93, "in_the_perfect_crystal": 0.97}, {"element": "S", "count": 2, "mean_charge": -0.91, "in_the_perfect_crystal": -0.97}]}}}, "second_code": {"method": "Our DFT code repeated the stable states in r²SCAN as single points on VASP's structures and spins, with its own PAW files and its own energies of the elements. It then searched each for a lower electronic state, with the spin free and the atoms held. The structures, the band edges, any change in a larger supercell and any hydrogen-like estimate are taken from the first calculation, so those aren't checked.", "levels_above_valence_band": {"(+3/+1)": {"VASP_eV": 0.8, "dft_eV": 0.8, "difference_as_percent_of_the_gap": -0.2}, "(+1/0)": {"VASP_eV": 1.81, "dft_eV": 1.84, "difference_as_percent_of_the_gap": 0.7}, "(0/−1)": {"VASP_eV": 2.61, "dft_eV": 2.6, "difference_as_percent_of_the_gap": -0.2}, "(−1/−2)": {"VASP_eV": 3.14, "dft_eV": 3.15, "difference_as_percent_of_the_gap": 0.2}}, "formation_energy_from_the_elements_in_mid_gap": {"VASP_eV": 4.2, "dft_eV": 4.2, "difference_as_percent": 0.0}, "search_by_charge": {"+3": "It found no state more than 0.05 eV lower.", "+1": "It found no state more than 0.05 eV lower.", "0": "It found no state more than 0.05 eV lower.", "−1": "It found no state more than 0.05 eV lower.", "−2": "It found no state more than 0.05 eV lower."}}, "g0w0": {"method": "Our DFT code ran G₀W₀ from r²SCAN, without spin–orbit coupling, on the host's own cell, with a k-mesh of 4×4×4, and on the defect's closed shells, with the supercell's 54 sites and one k-point. A closed shell's quasiparticle gives the level with the atoms held, and our own code corrects that for the cell's size, taking its charge as a point. VASP's energy of the relaxation that follows is added where an electron leaves, and subtracted where one arrives. A level that takes several electrons at once is the mean of its steps. These levels weren't converged in the cell's size or checked against measurements, and a d or f level can depend strongly on the functional from which G₀W₀ starts.", "host's_gap_eV": 3.76, "levels": {"(+3/+1)": {"r²SCAN's_level_as_percent_of_HSE06's_gap": 24, "G₀W₀'s_level_above_its_valence_band_eV": 1.06, "as_percent_of_its_gap": 28, "steps": [{"from_charge": 3, "to_charge": 2, "G₀W₀'s_level_with_the_atoms_held_eV": 1.98, "r²SCAN's_relaxation_energy_eV": 0.91, "change_in_a_larger_supercell_eV": 0.12}, {"from_charge": 1, "to_charge": 2, "G₀W₀'s_level_with_the_atoms_held_eV": 0.3, "r²SCAN's_relaxation_energy_eV": 0.59, "change_in_a_larger_supercell_eV": 0.06}]}, "(+1/0)": {"r²SCAN's_level_as_percent_of_HSE06's_gap": 54, "G₀W₀'s_level_above_its_valence_band_eV": 2.13, "as_percent_of_its_gap": 56, "steps": [{"from_charge": 1, "to_charge": 0, "G₀W₀'s_level_with_the_atoms_held_eV": 3.41, "r²SCAN's_relaxation_energy_eV": 1.25, "change_in_a_larger_supercell_eV": -0.03}]}, "(0/−1)": {"r²SCAN's_level_as_percent_of_HSE06's_gap": 77, "G₀W₀'s_level_above_its_valence_band_eV": 2.83, "as_percent_of_its_gap": 75, "steps": [{"from_charge": -1, "to_charge": 0, "G₀W₀'s_level_with_the_atoms_held_eV": 2.04, "r²SCAN's_relaxation_energy_eV": 0.79}]}, "(−1/−2)": {"r²SCAN's_level_as_percent_of_HSE06's_gap": 93, "G₀W₀'s_level_above_its_valence_band_eV": 3.56, "as_percent_of_its_gap": 95, "steps": [{"from_charge": -1, "to_charge": -2, "G₀W₀'s_level_with_the_atoms_held_eV": 4.75, "r²SCAN's_relaxation_energy_eV": 1.32, "change_in_a_larger_supercell_eV": 0.13}]}}}}, "HSE06": {"method": {"name": "HSE06 supercell at one k-point, with the atoms relaxed from where r²SCAN left them after a search in PBEsol, and corrected for its size, with r²SCAN's changes of energy in a larger supercell of 128 atoms", "program": "Our DFT code, after the semilocal runs in VASP 6.6.1, with our own scripts for the search, the relaxations and the size correction", "known_error": "As it's run here, against 18 measured levels of s and p elements on a site (13 in Si or Ge), this method was 0.08 eV off on average, or 9% of the gap (36% at worst), and mostly too high, where guessing mid-gap is 32% off. That passed our mark. The tests of the method as it's run here weren't blind: the calculation, and our rules for which values count, were refined after results on those cases had been seen, though nothing was fitted to them."}, "values": {"host_band_gap_eV": 3.38, "stable_charges": [3, 1, 0, -1, -2], "transition_levels": [{"charges": "+3/+1", "above_valence_band_eV": 0.9, "below_conduction_band_eV": 2.48}, {"charges": "+1/0", "above_valence_band_eV": 1.91, "below_conduction_band_eV": 1.47}, {"charges": "0/-1", "above_valence_band_eV": 2.61, "below_conduction_band_eV": 0.77}, {"charges": "-1/-2", "above_valence_band_eV": 3.23, "below_conduction_band_eV": 0.15}], "capture_of_a_carrier": {"charge_before": 0, "captures": "hole", "zero_phonon_line_eV": 1.91, "relaxation_energy_eV": 1.03, "mean_phonon_energy_meV": 17, "huang_rhys_factor": 59.2, "classical_barrier_to_nonradiative_capture_eV": 0.19, "emission_peak_if_radiative_eV": 0.88, "emission_width_at_300_K_eV": 0.55}}}, "DD-RSH-CAM": {"method": {"name": "DD-RSH-CAM supercell at one k-point, with the atoms relaxed from where r²SCAN left them after a search in PBEsol, and corrected for its size, with r²SCAN's changes of energy in a larger supercell of 128 atoms", "program": "Our DFT code, after the semilocal runs in VASP 6.6.1, with our own scripts for the search, the relaxations and the size correction", "known_error": "As it's run here, against 16 measured levels of s and p elements on a site (13 in Si or Ge), this method was 0.10 eV off on average, or 10% of the gap (42% at worst), and mostly too high, where guessing mid-gap is 31% off. That passed our mark. It gave no value for 2 more. The tests of the method as it's run here weren't blind: the calculation, and our rules for which values count, were refined after results on those cases had been seen, though nothing was fitted to them."}, "values": {"host_band_gap_eV": 4.09, "stable_charges": [3, 1, 0, -1, -2, -3], "transition_levels": [{"charges": "+3/+1", "above_valence_band_eV": 1.35, "below_conduction_band_eV": 2.75}, {"charges": "+1/0", "above_valence_band_eV": 2.37, "below_conduction_band_eV": 1.73}, {"charges": "0/-1", "above_valence_band_eV": 3.09, "below_conduction_band_eV": 1.0}, {"charges": "-1/-2", "above_valence_band_eV": 3.71, "below_conduction_band_eV": 0.38}, {"charges": "-2/-3", "above_valence_band_eV": 3.91, "below_conduction_band_eV": 0.18}], "capture_of_a_carrier": {"charge_before": 0, "captures": "hole", "zero_phonon_line_eV": 2.37, "relaxation_energy_eV": 1.08, "mean_phonon_energy_meV": 18, "huang_rhys_factor": 59.2, "classical_barrier_to_nonradiative_capture_eV": 0.39, "emission_peak_if_radiative_eV": 1.29, "emission_width_at_300_K_eV": 0.57}}}}, "agreement": "The functionals r²SCAN, HSE06 and DD-RSH-CAM agree that this defect can turn positive (a donor level) or negative (an acceptor level), but not on its charges: in r²SCAN and HSE06 it is stable at a charge of +3, +1, 0, −1 and −2; in DD-RSH-CAM at +3, +1, 0, −1, −2 and −3. A level counts here however deep it is, and needn't dope the crystal. Further charges may be stable in r²SCAN. Of the levels that can be compared, (+3/+1) differs most: r²SCAN, HSE06 and DD-RSH-CAM put it 24%, 27% and 33% of the way up their gaps, and differ by 9% of the gap. These results aren't independent: the hybrids start from r²SCAN's structures and spins, or from each other's, and try no other charge, and r²SCAN takes HSE06's band edges.", "formation_energy_from_the_elements_in_mid_gap": {"about": "The guest comes from its element at 0 K, and any atom that it replaces returns to its own, so no compound limits their chemical potentials. The Fermi level is in the middle of HSE06's gap, and each method has its own lowest charge there. The elements have r²SCAN's structures and magnetic orders in each method, but for weak moments and moves worth under 0.05 eV, and any change that r²SCAN found in a larger supercell is added in each. Unless it's noted otherwise, the r²SCAN and rev-vdW-DF2 values are VASP's, shifted by our DFT code's difference from it on single points in r²SCAN. The HSE06 value comes from the same code and supercells as its levels, with no dispersion forces. The rev-vdW-DF2 value comes from single points in VASP on r²SCAN's structures and spins, at each charge within 0.5 eV of the lowest in r²SCAN. HSE06's and rev-vdW-DF2's formation energies haven't been checked against measurements.", "r²SCAN": {"program": "VASP, shifted towards our DFT code", "charge": 1, "energy_eV": 4.2}, "HSE06": {"program": "our DFT code", "charge": 1, "energy_eV": 4.29, "by_charge_with_fermi_level_at_valence_band_top_eV": {"+3": 0.81, "+1": 2.61, "0": 4.51, "−1": 7.12, "−2": 10.35}}, "rev-vdW-DF2": {"program": "VASP, shifted towards our DFT code", "charge": 1, "energy_eV": 3.63}, "agreement": {"on_the_sign": "they agree", "spread_eV": 0.66, "spread_as_percent_of_the_mean_size": 16}}, "explaining_quantities": {"about": "These are for the first supercell, and the charges that came out stable, except those whose energy is only an estimate. Each functional relaxes from the last one's structure, and stops once it's predicted to gain under 8 meV more (16 in r²SCAN, after its first step), so distances may be a few hundredths of an Å off its own minimum, or still the last one's. One k-point can split bonds that should be equal, by as much as 6% for a soft centre in a narrow gap, and so a splitting of that size doesn't show a real distortion. A guest's move off its site may be false too. Orbitals are Kohn–Sham ones at the supercell's one k-point, which misses the band edges, and count from that functional's own valence-band top with no correction for the cell's charge, so they aren't transition levels. The nearest atoms needn't all be bonded.", "host_band_edges_on_r²SCAN's_structure_with_the_mean_potentials_aligned": {"r²SCAN": {"valence_band_top_eV": 0.0, "conduction_band_bottom_eV": 2.7}, "HSE06": {"valence_band_top_eV": -0.45, "conduction_band_bottom_eV": 2.92}}, "host_static_permittivity_in_r²SCAN_principal_values": [8.5, 8.5, 8.5], "r²SCAN": {"moments_and_shares": "within VASP's atomic spheres", "nearest_atoms_of_the_replaced_atom_Å": {"S": [2.33, 2.33, 2.34, 2.34]}, "by_charge": {"+3": {"nearest_atoms_Å": {"S": [2.08, 2.08, 2.09, 2.1]}, "guest_off_its_site_Å": 0.01, "largest_move_of_a_host_atom_Å": 0.25, "the_cell's_moment_μB": 0, "highest_filled_orbital": {"eV": -0.21, "percent_on_the_guest": 0}, "lowest_empty_orbital": {"eV": 1.85, "percent_on_the_guest": 28}}, "+1": {"no_atom_moved_in_this_functional": true, "nearest_atoms_Å": {"S": [2.26, 2.28, 2.46, 2.51]}, "guest_off_its_site_Å": 0.16, "largest_move_of_a_host_atom_Å": 0.27, "the_cell's_moment_μB": 0, "highest_filled_orbital": {"eV": 0.46, "percent_on_the_guest": 20}, "lowest_empty_orbital": {"eV": 2.62, "percent_on_the_guest": 40}}, "0": {"no_atom_moved_in_this_functional": true, "nearest_atoms_Å": {"S": [2.3, 2.4, 2.4, 2.96]}, "guest_off_its_site_Å": 0.79, "largest_move_of_a_host_atom_Å": 0.26, "the_cell's_moment_μB": 1, "moment_on_the_guest_μB": 0.33, "highest_filled_orbital": {"eV": 1.01, "percent_on_the_guest": 42}, "lowest_empty_orbital": {"eV": 2.26, "percent_on_the_guest": 52}}, "-1": {"nearest_atoms_Å": {"S": [2.32, 2.41, 2.48], "Zn": [2.44]}, "guest_off_its_site_Å": 0.85, "largest_move_of_a_host_atom_Å": 0.67, "the_cell's_moment_μB": 0, "highest_filled_orbital": {"eV": 1.48, "percent_on_the_guest": 38}, "lowest_empty_orbital": {"eV": 3.12, "percent_on_the_guest": 38}}, "-2": {"nearest_atoms_Å": {"S": [2.29, 2.54], "Zn": [2.35, 2.49]}, "guest_off_its_site_Å": 1.42, "largest_move_of_a_host_atom_Å": 1.01, "the_cell's_moment_μB": 1, "moment_on_the_guest_μB": 0.33, "highest_filled_orbital": {"eV": 1.32, "percent_on_the_guest": 31}, "lowest_empty_orbital": {"eV": 2.54, "percent_on_the_guest": 46}}}}, "HSE06": {"moments_and_shares": "Hirshfeld's and Voronoi's, in our DFT code", "nearest_atoms_of_the_replaced_atom_Å": {"S": [2.33, 2.33, 2.34, 2.34]}, "by_charge": {"+3": {"nearest_atoms_Å": {"S": [2.08, 2.08, 2.09, 2.09]}, "guest_off_its_site_Å": 0.01, "largest_move_of_a_host_atom_Å": 0.26, "the_cell's_moment_μB": 0, "highest_filled_orbital": {"eV": -0.25, "percent_on_the_guest": 0}, "lowest_empty_orbital": {"eV": 2.7, "percent_on_the_guest": 18}}, "+1": {"nearest_atoms_Å": {"S": [2.21, 2.23, 2.44, 2.5]}, "guest_off_its_site_Å": 0.21, "largest_move_of_a_host_atom_Å": 0.3, "the_cell's_moment_μB": 0, "highest_filled_orbital": {"eV": 0.67, "percent_on_the_guest": 19}, "lowest_empty_orbital": {"eV": 3.47, "percent_on_the_guest": 36}}, "0": {"nearest_atoms_Å": {"S": [2.26, 2.38, 2.38, 2.96]}, "guest_off_its_site_Å": 0.8, "largest_move_of_a_host_atom_Å": 0.24, "the_cell's_moment_μB": 1, "moment_on_the_guest_μB": 0.56, "highest_filled_orbital": {"eV": 1.12, "percent_on_the_guest": 41}, "lowest_empty_orbital": {"eV": 2.91, "percent_on_the_guest": 51}}, "-1": {"nearest_atoms_Å": {"S": [2.3, 2.38, 2.47], "Zn": [2.47]}, "guest_off_its_site_Å": 0.84, "largest_move_of_a_host_atom_Å": 0.66, "the_cell's_moment_μB": 0, "highest_filled_orbital": {"eV": 1.63, "percent_on_the_guest": 40}, "lowest_empty_orbital": {"eV": 3.96, "percent_on_the_guest": 35}}, "-2": {"nearest_atoms_Å": {"S": [2.28, 2.54], "Zn": [2.38, 2.5]}, "guest_off_its_site_Å": 1.42, "largest_move_of_a_host_atom_Å": 1.0, "the_cell's_moment_μB": 1, "moment_on_the_guest_μB": 0.58, "highest_filled_orbital": {"eV": 1.53, "percent_on_the_guest": 36}, "lowest_empty_orbital": {"eV": 3.26, "percent_on_the_guest": 50}}}}, "DD-RSH-CAM": {"moments_and_shares": "Hirshfeld's and Voronoi's, in our DFT code", "nearest_atoms_of_the_replaced_atom_Å": {"S": [2.33, 2.33, 2.34, 2.34]}, "by_charge": {"+3": {"nearest_atoms_Å": {"S": [2.06, 2.06, 2.07, 2.07]}, "guest_off_its_site_Å": 0.01, "largest_move_of_a_host_atom_Å": 0.27, "the_cell's_moment_μB": 0, "highest_filled_orbital": {"eV": -0.26, "percent_on_the_guest": 0}, "lowest_empty_orbital": {"eV": 3.38, "percent_on_the_guest": 17}}, "+1": {"nearest_atoms_Å": {"S": [2.2, 2.21, 2.42, 2.49]}, "guest_off_its_site_Å": 0.26, "largest_move_of_a_host_atom_Å": 0.33, "the_cell's_moment_μB": 0, "highest_filled_orbital": {"eV": 0.79, "percent_on_the_guest": 20}, "lowest_empty_orbital": {"eV": 4.18, "percent_on_the_guest": 35}}, "0": {"nearest_atoms_Å": {"S": [2.25, 2.37, 2.38, 2.95]}, "guest_off_its_site_Å": 0.86, "largest_move_of_a_host_atom_Å": 0.25, "the_cell's_moment_μB": 1, "moment_on_the_guest_μB": 0.56, "highest_filled_orbital": {"eV": 1.28, "percent_on_the_guest": 41}, "lowest_empty_orbital": {"eV": 3.63, "percent_on_the_guest": 50}}, "-1": {"nearest_atoms_Å": {"S": [2.28, 2.36, 2.49], "Zn": [2.52]}, "guest_off_its_site_Å": 0.87, "largest_move_of_a_host_atom_Å": 0.57, "the_cell's_moment_μB": 0, "highest_filled_orbital": {"eV": 1.86, "percent_on_the_guest": 43}, "lowest_empty_orbital": {"eV": 4.68, "percent_on_the_guest": 33}}, "-2": {"nearest_atoms_Å": {"S": [2.28, 2.54], "Zn": [2.42, 2.52]}, "guest_off_its_site_Å": 1.44, "largest_move_of_a_host_atom_Å": 1.0, "the_cell's_moment_μB": 1, "moment_on_the_guest_μB": 0.6, "highest_filled_orbital": {"eV": 1.78, "percent_on_the_guest": 39}, "lowest_empty_orbital": {"eV": 4.06, "percent_on_the_guest": 50}}, "-3": {"nearest_atoms_Å": {"S": [2.18, 2.84], "Zn": [2.29, 2.3]}, "guest_off_its_site_Å": 1.83, "largest_move_of_a_host_atom_Å": 1.61, "the_cell's_moment_μB": 0, "highest_filled_orbital": {"eV": 2.1, "percent_on_the_guest": 42}, "lowest_empty_orbital": {"eV": 5.1, "percent_on_the_guest": 0}}}}}, "structure": {"host": {"relaxed_in": "r²SCAN", "relaxed_by": "our DFT code", "cell": {"a": 5.39}, "sites": [["Zn", "4a", 0, 0, 0], ["S", "4c", 0.25, 0.25, 0.25]], "starting_structure": "a measured one from the Crystallography Open Database"}, "defect_in_r²SCAN": {"supercell_vectors_Å": [[-8.085, 0.0, 8.085], [0.0, 8.085, 8.085], [-8.085, 8.085, 0.0]], "the_16_nearest_atoms_from_the_guest_by_charge_Å": {"+3": [["S", 1.19, 1.2, 1.21], ["S", -1.22, 1.2, -1.19], ["S", 1.2, -1.22, -1.21], ["S", -1.21, -1.21, 1.21], ["Zn", 2.74, -2.75, 0.11], ["Zn", -0.12, -2.75, -2.75], ["Zn", 0.09, -2.75, 2.76], ["Zn", 2.75, -0.09, 2.77], ["Zn", -2.76, -2.75, -0.1], ["Zn", -2.77, -0.09, -2.76], ["Zn", 2.77, 0.13, -2.77], ["Zn", -2.78, 0.12, 2.77], ["Zn", 0.1, 2.78, -2.77], ["Zn", 2.77, 2.79, -0.11], ["Zn", -0.12, 2.79, 2.79], ["Zn", -2.8, 2.79, 0.11]], "+1": [["S", -1.26, 1.39, -1.25], ["S", 1.24, 1.46, 1.23], ["S", 1.48, -1.21, -1.56], ["S", -1.59, -1.23, 1.5], ["Zn", 2.69, -2.56, -0.06], ["Zn", -0.09, -2.56, 2.7], ["Zn", 2.66, 0.1, 2.67], ["Zn", -0.01, -2.57, -2.77], ["Zn", -2.78, -2.57, 0.0], ["Zn", -2.73, 0.07, -2.72], ["Zn", -0.11, 2.86, 2.69], ["Zn", 2.68, 2.86, -0.1], ["Zn", 0.05, 2.85, -2.74], ["Zn", 2.75, 0.22, -2.82], ["Zn", -2.74, 2.85, 0.05], ["Zn", -2.84, 0.21, 2.76]], "0": [["S", 0.96, 1.86, 0.96], ["S", 1.12, -0.88, -1.93], ["S", -1.93, -0.88, 1.12], ["S", -1.67, 1.78, -1.68], ["Zn", -0.43, -2.19, 2.33], ["Zn", 2.33, -2.19, -0.44], ["Zn", 2.32, 0.49, 2.32], ["S", 0.92, -3.48, 0.91], ["Zn", -0.4, -2.16, -3.15], ["Zn", -3.15, -2.17, -0.4], ["S", 3.64, -0.83, 0.93], ["S", 0.93, -0.83, 3.65], ["Zn", 2.28, 3.24, -0.47], ["Zn", -0.47, 3.24, 2.29], ["Zn", -3.21, 0.6, 2.34], ["Zn", 2.34, 0.6, -3.21]], "-1": [["S", -1.05, 1.87, -0.9], ["S", -1.32, -0.77, 1.87], ["Zn", -0.11, -1.62, -1.83], ["S", 2.0, -0.81, -1.21], ["S", 1.53, 2.08, 1.82], ["Zn", -2.6, -2.1, 0.48], ["Zn", -2.52, 0.68, -2.29], ["Zn", 3.06, -2.03, 0.41], ["S", -1.18, -3.41, -0.84], ["Zn", 0.2, -2.01, 3.13], ["S", -1.16, -0.64, -3.64], ["Zn", 3.12, 0.78, -2.34], ["Zn", 0.29, 3.32, -2.22], ["S", -3.85, -0.7, -0.91], ["S", 1.59, -3.31, 1.75], ["Zn", -2.45, 0.73, 3.17]], "-2": [["S", 1.58, -0.31, -1.63], ["Zn", -0.67, -1.1, -1.97], ["Zn", 2.1, -1.25, 0.48], ["S", -1.83, -0.14, 1.76], ["S", 0.84, 2.59, 1.68], ["S", -1.74, 2.58, -0.9], ["S", 0.87, -2.82, 1.77], ["Zn", -0.51, -1.45, 3.1], ["S", -1.86, -2.83, -0.91], ["Zn", -3.18, -1.45, 0.46], ["Zn", 2.49, 1.52, -2.51], ["Zn", 2.17, 1.37, 3.05], ["S", 3.59, -0.03, 1.78], ["S", -1.85, -0.02, -3.64], ["Zn", -3.14, 1.39, -2.24], ["Zn", -0.47, -4.14, 0.41]]}}}, "notes": {"on all the methods": ["Charges from +3 to −3 were calculated, in a supercell of 54 atoms whose images lie 11.4 Å apart. There, at one mean-value k-point, away from Γ, VASP relaxed 112 defect structures with PBEsol, and then, with r²SCAN, the best at each charge that the defect held. A relaxation stops, often at its first step in the second functional, once it is predicted to gain under 4 meV more in the first or 8 meV in the second (16 after its first step), and that gain is counted. One that runs out of steps may have up to 50 meV left. The size correction (after Kumagai and Oba) uses a static permittivity of 8.5. Of the structures in PBEsol, 68 began from random distortions, at charges of +3, +2, +1, 0, −1, −2 and −3. Where PBEsol left other forms near the best there, the lowest few were relaxed in r²SCAN too. Last, 14 in PBEsol began from the best structure of a nearby charge. That stage found no clearly lower state that is counted. Since the first supercell's size can decide between close structures, two more of them, at charges of 0 and −2, were relaxed in r²SCAN in a larger one too. No clearly lower state came of that.", "Only the nearest neighbours are listed, so longer bonds may be left out.", "Every value leaves out spin–orbit coupling, which in r²SCAN narrows the host's gap by 0.02 eV (1%).", "The host was relaxed with its symmetry kept. On a coarser k-mesh that both codes took, VASP's gap with the supercell's PAW files differs from our DFT code's in HSE06 by −0.023 eV (−0.7%), and in DD-RSH-CAM by −0.018 eV (−0.4%).", "DD-RSH-CAM's share of exact exchange comes from the electronic permittivity in r²SCAN, and wasn't made self-consistent. Fitted to the screening in the random-phase approximation on r²SCAN's bands, its inverse range is 1.30 Å⁻¹.", "The search can still miss a lower structure. In 91 settled defects of a random sample, twelve further random starting structures at each charge that they held lowered the least energy at some Fermi level by over 0.1 eV in 11, in r²SCAN's first supercell. The median of those falls was 0.4 eV (17% of the gap), and the largest 1.9 eV. Counting unstable charges too, 27 of 424 states fell by over 0.1 eV. This record's values include no such further random structures.", "To scale any error here, 0.1 eV is 3% of this crystal's gap in HSE06. The tests and other runs of ours that the methods' notes cite mostly used earlier builds of the programs."], "on r²SCAN": ["Aligned by the mean electrostatic potential, HSE06's valence-band top lies 0.45 eV below r²SCAN's, and its conduction-band bottom 0.22 eV above r²SCAN's, whose gap is 2.70 eV with the supercell's settings. Unless it is said below, a deep level stays put while those edges move, so its depth changes by that edge's shift.", "With r²SCAN, VASP also relaxed the states that are stable or nearly so in a larger supercell, of 128 atoms whose images lie 15.2 Å apart, and corrected them likewise. That changed their energies by −0.04 eV at +3, +0.07 eV at +2, +0.13 eV at +1, +0.10 eV at 0, +0.10 eV at −1, +0.22 eV at −2 and +0.17 eV at −3. The results include those changes, while the structures and the relaxation that follows a capture are the first cell's. Any other charge takes the change of the nearest one that was repeated. Counting from the valence-band top, the first cell alone gave (+3/+1) at 0.71 eV; (+1/0) at 1.85 eV; (0/−1) at 2.61 eV; (−1/−2) at 3.01 eV. A still larger cell might move (−1/−2) and the formation energy by up to as much again, either way.", "The level (+3/+1) takes more than one electron at once, but there the charge +2 lies 0.06 eV higher, so near that a negative U isn't shown.", "At a charge of +3, it has 4 S at 2.09 Å, where Zn had 4 S at 2.33 Å. At a charge of +1, it has 4 S at 2.26 to 2.51 Å, where Zn had 4 S at 2.33 Å. At a charge of 0, with one unpaired electron and 59% of the atoms' spin on one P, it has 3 S at 2.30 to 2.40 Å, where Zn had 4 S at 2.33 Å (of which 1 S is now 2.96 Å away), and lies 0.8 Å off the site. At a charge of −1, it has 3 S at 2.32 to 2.48 Å and 1 Zn at 2.44 Å, where Zn had 4 S at 2.33 Å (of which 1 S is now 3.16 Å away), and lies 0.9 Å off the site. At a charge of −2, with one unpaired electron and 59% of the atoms' spin on one P, it has 2 S at 2.29 to 2.54 Å and 2 Zn at 2.35 to 2.49 Å, where Zn had 4 S at 2.33 Å (of which 2 S are now 3.20 to 3.24 Å away), and lies 1.4 Å off the site, and one S atom has moved 1.0 Å away from the defect's site.", "At a charge of −3 it or the atoms near it can rearrange, but the best such structure that was found misses being stable by 0.07 eV where it comes nearest: it has 1 S at 2.18 Å and 2 Zn at 2.26 Å, where Zn had 4 S at 2.33 Å (of which 3 S are now 2.88 to 3.47 Å away), and lies 1.8 Å off the site, and one S atom has moved 1.6 Å away from the defect's site.", "At a charge of 0 the defect can capture a hole from the valence-band top, which frees 1.81 eV. The atoms then move, by 4.5 amu^½ Å in mass-weighted distance, and give 0.90 eV to phonons, so the emission peaks at 0.92 eV. Of that relaxation, 0.11 eV is the correction for the cell's size, mostly for the ions' polarisation beyond it. The motion and its forces are only those within the cell. By the forces that set off that motion, the phonons' mean energy is 17 meV, and so the Huang–Rhys factor is 54. That makes the band 0.29 eV wide at half its height in the cold, and 0.52 eV at 300 K. The two states' parabolas cross 0.23 eV up, which is the classical barrier to capture without light. Any error in HSE06's gap passes into these energies. Stiff modes rule the phonons' mean energy, so the Huang–Rhys factor is a lower bound. In our tests of an earlier version of this method in GaN, emission peaks were 0.15 to 0.9 eV too low, or 4 to 26% of its gap.", "That near the conduction-band bottom, and at so high a charge, (−1/−2) may not lie in the gap at all, given the error of the correction for the cell's size.", "With the Fermi level less than 0.22 eV above the valence-band top its energy is below zero, so it would form until it had pushed the Fermi level back.", "The size correction reaches 2.1 eV in the first supercell, so the energy at a charge of +3 and −3 is less sure. HSE06 often makes so wide a gap too narrow, by a few tenths of an eV or, in the widest, by over 2 eV, so levels may lie further from one edge or both than is given, and one just inside the true gap may be missed. The edges' error also passes into the formation energies of charged states, and of those with a shallow or localised carrier.", "The chemical potentials rest on energies at 0 K in r²SCAN, by our DFT code, of the elements, the host and any competing phases, each relaxed within its symmetry and searched for lower magnetic states in small cells. Those phases were picked from lists of known and predicted crystals by earlier calculations and learned potentials' estimates, so one may have been missed. Unmeasured cells that seem to be only the host with a little of the guest weren't counted.", "The formation energy depends only on the difference between the two chemical potentials, and other pairs may give the same."], "on HSE06": ["Our DFT code then relaxed the perfect cell and seven of the defect's structures in HSE06, on the same lattice. The perfect cell's atoms hardly moved. The valence-band top is the perfect cell's highest level, moved by HSE06's step from its k-point to the true top, and the gap of 3.4 eV is HSE06's by our DFT code.", "At each structure's end our DFT code searched for a lower electronic state, with the net spin free. The atoms were held in that search, so it can miss a state that is lower only once they have moved. For the states that count it found none more than 0.03 eV lower.", "With r²SCAN, VASP also relaxed the states that are stable or nearly so in a larger supercell, of 128 atoms whose images lie 15.2 Å apart, and corrected them likewise. That changed their energies by −0.04 eV at +3, +0.07 eV at +2, +0.13 eV at +1, +0.10 eV at 0, +0.10 eV at −1, +0.22 eV at −2 and +0.17 eV at −3. HSE06 wasn't run in that cell, and its energies at those charges are given the same changes. A still larger cell might move a level by up to as much again, either way. Any other charge takes the change of the nearest one that was repeated.", "As the Fermi level rises through the gap, the defect's charge goes from +3 to +1, then 0, then −1, then −2. (+3/+1) lies 0.90 eV above the valence-band top and 2.48 eV below the conduction-band bottom. It takes more than one electron at once (negative U), and there the charge +2 lies 0.12 eV higher. (+1/0) lies 1.91 eV above the valence-band top and 1.47 eV below the conduction-band bottom. (0/−1) lies 2.61 eV above the valence-band top and 0.77 eV below the conduction-band bottom. (−1/−2) lies 3.23 eV above the valence-band top and 0.15 eV below the conduction-band bottom.", "Counting from the valence-band top, the study from r²SCAN's energies, in the same gap, has (+3/+1) at 0.80 eV; (+1/0) at 1.81 eV; (0/−1) at 2.61 eV; (−1/−2) at 3.14 eV.", "At a charge of +3, it has 4 S at 2.08 Å, where Zn had 4 S at 2.33 Å. At a charge of +1, it has 4 S at 2.21 to 2.50 Å, where Zn had 4 S at 2.33 Å. At a charge of 0, with one unpaired electron and 56% of the atoms' spin on one P, it has 3 S at 2.26 to 2.38 Å, where Zn had 4 S at 2.33 Å (of which 1 S is now 2.96 Å away), and lies 0.8 Å off the site. At a charge of −1, it has 3 S at 2.30 to 2.47 Å and 1 Zn at 2.47 Å, where Zn had 4 S at 2.33 Å (of which 1 S is now 3.12 Å away), and lies 0.8 Å off the site. At a charge of −2, with one unpaired electron and 58% of the atoms' spin on one P, it has 2 S at 2.28 to 2.54 Å and 2 Zn at 2.38 to 2.50 Å, where Zn had 4 S at 2.33 Å (of which 2 S are now 3.18 Å away), and lies 1.4 Å off the site, and one S atom has moved 1.0 Å away from the defect's site.", "At a charge of −3 it can rearrange, but the best such structure that was found misses being stable by 0.06 eV where it comes nearest: it has 1 S at 2.18 Å and 2 Zn at 2.28 Å, where Zn had 4 S at 2.33 Å (of which 3 S are now 2.86 to 3.42 Å away), and lies 1.8 Å off the site, and one S atom has moved 1.6 Å away from the defect's site.", "The defect's own relaxation in HSE06 gained 0.01 eV at +3, 0.01 eV at +2, 0.03 eV at +1, 0.01 eV at 0, 0.02 eV at −1, 0.02 eV at −2 and 0.02 eV at −3.", "At a charge of 0 the defect can capture a hole from the valence-band top, which frees 1.91 eV. The atoms then move, by 4.6 amu^½ Å in mass-weighted distance, and give 1.03 eV to phonons, so the emission peaks at 0.88 eV. Of that relaxation, 0.11 eV is the correction for the cell's size, mostly for the ions' polarisation beyond it. The motion and its forces are only those within the cell. By the forces that set off that motion, the phonons' mean energy is 17 meV, and so the Huang–Rhys factor is 59. That makes the band 0.32 eV wide at half its height in the cold, and 0.55 eV at 300 K. The two states' parabolas cross 0.19 eV up, which is the classical barrier to capture without light. Any error in HSE06's gap passes into these energies. Stiff modes rule the phonons' mean energy, so the Huang–Rhys factor is a lower bound. This hybrid's light, as it's calculated here, wasn't checked against measurement.", "That near the conduction-band bottom, and at so high a charge, (−1/−2) may not lie in the gap at all, given the error of the correction for the cell's size.", "HSE06 often makes so wide a gap too narrow, by a few tenths of an eV or, in the widest, by over 2 eV, so levels may lie further from one edge or both than is given, and one just inside the true gap may be missed."], "on DD-RSH-CAM": ["Our DFT code then relaxed the perfect cell and seven of the defect's structures in DD-RSH-CAM, on the same lattice. The perfect cell's atoms hardly moved. The valence-band top is the perfect cell's highest level, moved by DD-RSH-CAM's step from its k-point to the true top, and the gap of 4.1 eV is DD-RSH-CAM's by our DFT code. DD-RSH-CAM's share of exact exchange falls from 100% at short range to 18% at long range, which is the inverse of the crystal's electronic permittivity, and is half way between at 0.4 Å.", "At each structure's end our DFT code searched for a lower electronic state, with the net spin free. The atoms were held in that search, so it can miss a state that is lower only once they have moved. For the states that count it found none more than 0.03 eV lower.", "With r²SCAN, VASP also relaxed the states that are stable or nearly so in a larger supercell, of 128 atoms whose images lie 15.2 Å apart, and corrected them likewise. That changed their energies by −0.04 eV at +3, +0.07 eV at +2, +0.13 eV at +1, +0.10 eV at 0, +0.10 eV at −1, +0.22 eV at −2 and +0.17 eV at −3. DD-RSH-CAM wasn't run in that cell, and its energies at those charges are given the same changes. A still larger cell might move a level by up to as much again, either way. Any other charge takes the change of the nearest one that was repeated.", "As the Fermi level rises through the gap, the defect's charge goes from +3 to +1, then 0, then −1, then −2, then −3. (+3/+1) lies 1.35 eV above the valence-band top and 2.75 eV below the conduction-band bottom. It takes more than one electron at once (negative U), and there the charge +2 lies 0.11 eV higher. (+1/0) lies 2.37 eV above the valence-band top and 1.73 eV below the conduction-band bottom. (0/−1) lies 3.09 eV above the valence-band top and 1.00 eV below the conduction-band bottom. (−1/−2) lies 3.71 eV above the valence-band top and 0.38 eV below the conduction-band bottom. (−2/−3) lies 3.91 eV above the valence-band top and 0.18 eV below the conduction-band bottom.", "Counting from the valence-band top, the study from r²SCAN's energies, in HSE06's gap of 3.4 eV, has (+3/+1) at 0.80 eV; (+1/0) at 1.81 eV; (0/−1) at 2.61 eV; (−1/−2) at 3.14 eV. That puts (+3/+1) 2.58 eV, (+1/0) 1.56 eV, (0/−1) 0.77 eV and (−1/−2) 0.23 eV below HSE06's conduction-band bottom.", "At a charge of +3, it has 4 S at 2.07 Å, where Zn had 4 S at 2.33 Å. At a charge of +1, it has 4 S at 2.20 to 2.49 Å, where Zn had 4 S at 2.33 Å, and lies 0.3 Å off the site. At a charge of 0, with one unpaired electron and 56% of the atoms' spin on one P, it has 3 S at 2.25 to 2.38 Å, where Zn had 4 S at 2.33 Å (of which 1 S is now 2.95 Å away), and lies 0.9 Å off the site. At a charge of −1, it has 3 S at 2.28 to 2.49 Å and 1 Zn at 2.52 Å, where Zn had 4 S at 2.33 Å (of which 1 S is now 3.12 Å away), and lies 0.9 Å off the site. At a charge of −2, with one unpaired electron and 60% of the atoms' spin on one P, it has 2 S at 2.28 to 2.54 Å and 2 Zn at 2.42 to 2.52 Å, where Zn had 4 S at 2.33 Å (of which 2 S are now 3.19 Å away), and lies 1.4 Å off the site, and one S atom has moved 1.0 Å away from the defect's site.", "The defect's own relaxation in DD-RSH-CAM gained 0.02 eV at +3, 0.04 eV at +2, 0.08 eV at +1, 0.04 eV at 0, 0.07 eV at −1, 0.07 eV at −2 and 0.07 eV at −3.", "At a charge of 0 the defect can capture a hole from the valence-band top, which frees 2.37 eV. The atoms then move, by 5.0 amu^½ Å in mass-weighted distance, and give 1.08 eV to phonons, so the emission peaks at 1.29 eV. Of that relaxation, 0.11 eV is the correction for the cell's size, mostly for the ions' polarisation beyond it. The motion and its forces are only those within the cell. By the forces that set off that motion, the phonons' mean energy is 18 meV, and so the Huang–Rhys factor is 59. That makes the band 0.33 eV wide at half its height in the cold, and 0.57 eV at 300 K. The two states' parabolas cross 0.39 eV up, which is the classical barrier to capture without light. Any error in DD-RSH-CAM's gap passes into these energies. Stiff modes rule the phonons' mean energy, so the Huang–Rhys factor is a lower bound. This hybrid's light, as it's calculated here, wasn't checked against measurement.", "That near the conduction-band bottom, and at so high a charge, (−2/−3) may not lie in the gap at all, given the error of the correction for the cell's size.", "The charge −2 is stable by only 0.10 eV, which is within this method's error, so it may not be stable at all."]}, "run_times": ["HSE06 single point, with a search for lower states, in our DFT code, 2 runs (54 atoms): 116 to 169 s each on 8 vCPUs (AMD EPYC, Intel Xeon).", "HSE06 relaxation, with a search for lower states, in our DFT code, 8 runs (54 atoms): 53 to 560 s each on 8 vCPUs (AMD EPYC, Intel Xeon).", "HSE06 band edges of the host in our DFT code (2 atoms): 4 s on 16 vCPUs (AMD EPYC).", "DD-RSH-CAM single point, with a search for lower states, in our DFT code, 2 runs (54 atoms): 149 to 165 s each on 8 vCPUs (AMD EPYC, Intel Xeon).", "DD-RSH-CAM relaxation, with a search for lower states, in our DFT code, 8 runs (54 atoms): 70 to 1,691 s each on 8 vCPUs (AMD EPYC, Intel Xeon).", "DD-RSH-CAM band edges of the host in our DFT code (2 atoms): 7 s on 16 vCPUs (AMD EPYC).", "HSE06 single point of a reference in our DFT code, 2 runs (2 to 4 atoms): 9 to 15 s each on 8 vCPUs (AMD EPYC).", "r²SCAN single point, with a search for lower states, in our DFT code, 6 runs (54 atoms): 32 to 147 s each on 8 vCPUs (AMD EPYC, Intel Xeon).", "r²SCAN single point of a reference in our DFT code, 2 runs (2 to 4 atoms): 3 s each on 8 vCPUs (AMD EPYC).", "G₀W₀ of the host in our DFT code (2 atoms): 7 s on 16 vCPUs (AMD EPYC).", "G₀W₀ of a doped supercell in our DFT code, 3 runs (54 atoms): 43 to 89 s each on 16 vCPUs (AMD EPYC)."]}